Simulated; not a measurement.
{"formula": "Ba2Nd2Co4O11", "space_group": "Pmmm", "property": "surface energy and band edges", "of": {"face": "(0 0 1)", "terminations": ["Co2O3, with 2 O at 1.81 Å beneath it as cut", "2 O, with Ba at 0.09 Å beneath it as cut"]}, "method": {"name": "r²SCAN on a slab", "program": "our DFT code", "known_error": "Magnets with a gap are untested, and on ten faces of other crystals ionisation energies were on average 0.8 eV too low in r²SCAN and 0.4 eV off in HSE06, and up to 1.7 and 1.1 too low."}, "notes": ["The slab was started in the crystal's magnetic order, and no other was tried at the face.", "The moments are sizes, for each element's outermost atoms, however deep those lie. Each is within a sphere whose radius is about 0.4 of its atom's shortest bond, so a change in that bond at the face changes the value by that alone.", "The cut breaks 13.1 Ba–O (2.77 to 2.97 Å), 6.6 Co–O (1.84 Å) and 6.6 Nd–O (2.55 Å) bonds per nm², for the two new faces together.", "The slab's two sides differ, so its energy and stress are their means, and any pair of numbers is in the order of the terminations.", "The slab's atoms weren't shaken in DFT, so any distortion that orders the orbitals at the face may have been missed. In our tests with a U on six faces whose ions have a choice of orbitals, shaking lowered two surface energies, by 12 and 23%.", "The band edges leave out the 4f levels of Nd, which may really lie in the gap and set the ionisation energy or the affinity.", "The slab is bare and stoichiometric. A learned potential (PET-OMat) chose its cut and starting positions, from which r²SCAN relaxed it, with its middle held. A reconstruction may have been missed.", "The remaining notes are on the crystal's structure and ground state.", "Nd is calculated as trivalent, with its 4f electrons held in the core, so their moment and levels are left out. Its PAW file is pslibrary's, regenerated with an added f projector that was set by agreement with VASP.", "r²SCAN can choose the wrong magnetic order, or give one to a crystal that really has none."], "caution": "Some of these results are doubtful; see the notes after them.", "values": {"mean_surface_energy_J_per_m2": 1.09, "ionisation_energy_eV": [5.52, 2.87], "electron_affinity_eV": [5.26, 2.61], "mean_tensile_surface_stress_averaged_over_directions_N_per_m": 1.7, "outer_atoms_move_out_from_slab_middle_A": [{"Co": 0.0, "O": {"least": -0.06, "greatest": 0.42}}, {"O": 0.03}], "moment_within_spheres_of_topmost_atoms_μB": [{"Co": 2.46}, {"Co": 2.71}], "their_moment_within_spheres_in_the_crystal_μB": [{"Co": 2.62}, {"Co": 2.7}]}, "structure": {"cell": {"a": 4.023, "b": 7.581, "c": 7.753}, "sites": [["Ba", "2q", 0, 0, 0.2547], ["Nd", "2r", 0, 0.5, 0.2344], ["Co", "2o", 0.5, 0.2507, 0], ["Co", "2p", 0.5, 0.2533, 0.5], ["O", "1b", 0.5, 0, 0], ["O", "1d", 0.5, 0, 0.5], ["O", "1f", 0.5, 0.5, 0], ["O", "2m", 0, 0.2676, 0], ["O", "2n", 0, 0.3008, 0.5], ["O", "4v", 0.5, 0.2945, 0.2664]], "relaxed_in": "r²SCAN", "starting_structure": "a measured one from the Crystallography Open Database", "slab": {"atoms": 114, "thickness_A": 23.3, "surface_cell": {"a": 7.58, "b": 8.05, "gamma": 90.0}}}, "ground_state": {"method": "r²SCAN", "program": "our DFT code", "energy_above_hull_meV_per_atom": 26, "magnetic_order_without_4f_moments": "antiferromagnetic"}, "notes_on_the_results": {"notes": ["Those differ slightly, which adds to the error of any difference between the runs, and can by itself fail a check.", "A calculation of the band edges in HSE06 failed.", "The surface stress isn't converged with thickness: a thinner slab gives 2.0 N/m.", "In r²SCAN+U (U = 2.3 eV on Co) the crystal is a metal. Here it's relaxed and cut without the U, which our slabs keep only for closed shells, or for magnets with a clear gap. The slab's d or f electrons may still have settled in other orbitals than the crystal's, which isn't checked directly.", "Another cut of this face gives 1.29 J/m², as the mean of its two sides.", "The remaining notes are on the crystal's structure and ground state.", "Without a U, the gap in r²SCAN of a compound with moments on an open d shell can be several times too narrow."]}, "run_times": {"this_property": ["The learned potential PET-OMat, first guess at the structure, which DFT may not use (38 atoms): 8 s on 4 vCPUs (AMD EPYC).", "The learned potential PET-OMat, screening and relaxations of candidate slabs, 4 runs: from 70 s (at most 96 atoms, 1 face) to 5.6 min (at most 200 atoms, 6 faces) on 16 vCPUs, summing to 15 min.", "Our DFT code, r²SCAN single point, 18 runs (spin-polarised): from 35 s (38 atoms, 80 k-points) to 22 min (114 atoms, 56 k-points, cell with vacuum) on 16 vCPUs, summing to 90 min.", "Our DFT code, r²SCAN relaxation in a fixed cell, 2 runs (76 atoms, spin-polarised, cell with vacuum): 59 min (9 k-points, 12 steps) and 62 min (25 k-points, 6 steps) on 16 vCPUs (AMD EPYC).", "Our DFT code, r²SCAN single point (76 atoms, 49 k-points, spin-polarised, cell with vacuum): 48 min on 16 vCPUs (AMD EPYC).", "Our DFT code, r²SCAN relaxation in a fixed cell, 7 runs (spin-polarised, cell with vacuum): from 2.6 min (76 atoms, 9 k-points, 8 steps) to 31 min (114 atoms, 25 k-points, 23 steps) on 16 vCPUs (AMD EPYC), summing to 61 min.", "Our DFT code, r²SCAN single point with band energies, 4 runs (spin-polarised): from 16 s (38 atoms, 3×3×3 k-mesh, bands at 1 k-point) to 16 min (114 atoms, 16 k-points, bands at 20 k-points, cell with vacuum) on 16 vCPUs, summing to 22 min.", "Our DFT code, HSE06 single point with band energies, 2 runs (38 atoms, 3×3×3 k-mesh, bands at 2 k-points, spin-polarised): 7.6 to 11 min each on 32 vCPUs (AMD EPYC).", "Our DFT code, PBEsol+U single point, 2 runs (38 atoms, 8 k-points, spin-polarised): 30 to 37 s each on 4 vCPUs (AMD EPYC).", "Our DFT code, PBEsol+U search for the lowest filling of the orbitals (38 atoms, 8 k-points, spin-polarised, light settings): 4.3 min on 4 vCPUs (AMD EPYC).", "Our DFT code, HSE06 single point, with its SCF unconverged, 5 runs (76 atoms, spin-polarised, cell with vacuum): from 12 min (6 k-points) to 28 min (9 k-points) on 32 vCPUs, summing to 1.7 h.", "Our DFT code, HSE06 single point, unfinished (76 atoms, 4 k-points, spin-polarised, cell with vacuum): 5.0 h on 32 vCPUs (AMD EPYC).", "Together these used 320 vCPU-hours.", "These runs were for 4 cuts of its faces together."]}}